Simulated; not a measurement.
{"formula": "MnSnGeO6", "space_group": "P4_2nm", "property": "electric field gradients and quadrupole couplings", "method": {"name": "r²SCAN+U (U = 1.7 eV on Mn)", "program": "dft", "known_error": "In our tests on 74 crystals, none a known magnet or with a U, 83 quadrupole couplings lay typically 10% from the measured ones, but small ones can be far off, and in four salts with nearly degenerate d orbitals Fe's Mössbauer splittings were mostly 1.6 to 3 times too large."}, "notes": ["The gradients are for atoms at rest. Vzz is the tensor's principal value of largest size. A coupling is the size of eQVzz/h, for the isotope's tabulated quadrupole moment Q (Stone, IAEA, INDC(NDS)-0833, 2021). A site's number counts its element's sites in the structure's order.", "Spin–orbit coupling is left out, which can move the gradients at and beside Sn. In our tests it moved some heavy elements' by next to nothing, and Bi's in Bi₂Se₃ by over half.", "The gradients are those of the magnetic state, whose order, uneven filling of the orbitals or slight distortion can give a site a gradient or an asymmetry that the structure's symmetry forbids. Where it makes a site's atoms differ, the largest is given. An NQR line leaves out the hyperfine field of that order, which would split it.", "The remaining notes are on the crystal's structure and ground state.", "In our tests on oxides, the gap in r²SCAN with a U missed measured ones by 0.5 eV on average, and was about as often too wide as too narrow.", "r²SCAN+U can choose the wrong magnetic order, or give one to a crystal that really has none."], "caution": "Some of these results are doubtful; see the notes after them.", "structure": {"cell": {"a": 4.526, "c": 8.97}, "sites": [["Mn", "2a", 0, 0, 0], ["Sn", "2a", 0, 0, 0.3329], ["Ge", "2a", 0, 0, 0.6657], ["O", "4c", 0.1815, 0.1815, 0.8316], ["O", "4c", 0.2003, 0.2003, 0.5096], ["O", "4c", 0.2014, 0.2014, 0.1571]], "relaxed_in": "r²SCAN+U (U = 1.7 eV on Mn)", "starting_structure": "a calculated one from the Alexandria database"}, "values": {"sites": {"Mn": {"Vzz_1e21_V_per_m2": -1.01, "asymmetry": 0.39, "Vzz_axis": "along c", "isotope": "55Mn", "quadrupole_coupling_size_MHz": 8.04, "highest_NQR_line_MHz": 2.34}, "Sn": {"Vzz_1e21_V_per_m2": -5.03, "asymmetry": 0.94}, "Ge": {"Vzz_1e21_V_per_m2": -2.59, "asymmetry": 0.28, "isotope": "73Ge", "quadrupole_coupling_size_MHz": 12.3, "highest_NQR_line_MHz": 2.03}, "O1": {"Vzz_1e21_V_per_m2": -11.0, "asymmetry": 0.18, "isotope": "17O", "quadrupole_coupling_size_MHz": 6.79, "highest_NQR_line_MHz": 2.03}, "O2": {"Vzz_1e21_V_per_m2": -12.8, "asymmetry": 0.4, "isotope": "17O", "quadrupole_coupling_size_MHz": 7.91, "highest_NQR_line_MHz": 2.3}, "O3": {"Vzz_1e21_V_per_m2": -12.3, "asymmetry": 0.38, "isotope": "17O", "quadrupole_coupling_size_MHz": 7.62, "highest_NQR_line_MHz": 2.22}}}, "ground_state": {"method": "r²SCAN+U", "program": "dft", "energy_above_hull_meV_per_atom": 42, "magnetic_order": "ferromagnetic"}, "notes_on_the_results": {"notes": ["By Löwdin's projections, Mn's d orbitals hold 4.91 electrons, and dxy + dx²−y² − (dxz + dyz)/2 − dz² is +0.04, with z along the axis of Vzz. These counts move charge from anions to cations, so they compare only between sites with like neighbours, and to about 0.03 electron. A positive imbalance makes Vzz more positive, but uneven p orbitals, which aren't counted, often outweigh it.", "Where the asymmetry is near 1, Vzz's sign and axis say little."]}, "run_times": {"this_property": ["r²SCAN+U single point with electric field gradients (18 atoms, 192 k-points, spin-polarised): 59 s on 4 vCPUs (AMD EPYC).", "r²SCAN+U single point (18 atoms, 192 k-points, spin-polarised): 67 s on 4 vCPUs (AMD EPYC).", "Together these used 8.4 vCPU-minutes."]}}